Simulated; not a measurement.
{"formula": "Y2MgIr4Sn3", "space_group": "P-4m2", "property": "optical response and colour of a metal", "method": {"name": "r²SCAN", "program": "dft", "known_error": "In our tests on 21 metals, its reflectance near 633 nm missed the measured one by 4 percentage points in the median, but by 19 to 28 in copper, TiN and AuAl₂, and in an earlier test by 38 in VN."}, "notes": ["The spectrum is that of independent particles, without local fields or spin–orbit coupling. The free electrons' damping isn't calculated, but taken as 0.1 eV. The transitions between bands are smeared by 0.1 eV, and their lifetimes, which would smooth peaks and dips, are left out.", "A reflectance is a flat surface's at normal incidence, and the colour is that of its mirror reflection in daylight. They and ε are means over polarisations. The film is free-standing and has that mean ε, and the sunlight is AM1.5G. The sphere is far smaller than the wavelength, and a value for a range is a mean over photon energy. The dip is the lowest clear local minimum from 390 to 750 nm, and its place is only rough.", "The lowest plasmon is taken as the first energy at which ε₁ rises through zero with an ε₂ under 2, or under 5 if that zero is sharp. The strongest peak of energy loss can lie far higher. Over 8 eV ε₁ often grazes zero, so the plasmon can be many eV wide, and another zero could have counted. Its energy hasn't been tested against measurement."], "values": {"unscreened_plasma_energy_of_free_electrons_eV": 3.78, "least_unscreened_plasma_energy_over_polarisations_eV": 3.25, "polarisation_of_plasmon_and_onset": "across c", "lowest_plasmon_eV": 15.65, "interband_onset_eV": null, "reflectance_percent": {"450 nm": 47, "550 nm": 50, "633 nm": 47, "650 nm": 47}, "permittivity_at_633_nm": {"ε1": 2.2, "ε2": 15}, "dip_in_reflectance": {"wavelength_nm": 620, "reflectance_percent": 46}, "interband_ε2": {"0.5 eV": 66, "0.75 eV": 39, "1 eV": 24, "1.25 eV": 17, "1.5 eV": 20, "2 eV": 15, "3 eV": 13, "5 eV": 7.5}, "colour_CIELAB": {"L*": 76, "a*": -3, "b*": 2, "C*": 4}, "sunlight_absorbed_by_an_opaque_piece_percent": 45, "daylight_through_a_10_nm_film_percent": 27, "width_of_hyperbolic_range_eV": 0.0, "absorption_of_a_small_sphere_in_water_um2_per_um3": {"400 to 700 nm": 17, "700 to 1350 nm": 6.7}, "mean_interband_ε2_from_800_to_2500_nm": 30}, "structure": {"cell": {"a": 4.234, "c": 11.443}, "sites": [["Y", "2g", 0, 0.5, 0.2524], ["Mg", "1a", 0, 0, 0], ["Ir", "1c", 0.5, 0.5, 0.5], ["Ir", "1d", 0, 0, 0.5], ["Ir", "2g", 0, 0.5, 0.8562], ["Sn", "1b", 0.5, 0.5, 0], ["Sn", "2g", 0, 0.5, 0.6313]], "relaxed_in": "r²SCAN", "starting_structure": "a guess, made by putting other elements into a known structure and scaling its cell"}, "ground_state": {"method": "r²SCAN", "program": "dft", "energy_above_hull_meV_per_atom": 120, "magnetic_order": "none"}, "notes_on_the_results": {"notes": ["The free electrons' plasma energy is 3.78 eV (4.0 across c and 3.2 along c). The plasmon is given for light polarised across c, where the crystal conducts best. That polarisation's ε₁ first rises through zero at 1.13 eV, but with an ε₂ of 16 that is too damped to count as a plasmon. The lowest zero that is sharp, or has little loss, is the plasmon at 15.65 eV.", "For light polarised across c, the ε₂ of the transitions between bands is already over 1 at 0.3 eV, the lowest energy that is looked at, so no onset is given. A clear window, in which it stays under 1 just above the plasmon, is looked for only where the plasmon lies under 5 eV.", "At 633 nm, depending on the polarisation, it reflects 49% across c and 41% along c, a contrast of 8 points.", "The absorption of a small sphere of it in water has no strong, clear peak between 0.5 and 5 eV, but rises to 56 μm² per μm³ by 5 eV. The sphere's plasmon needs ε₁ near −3.5 and a small ε₂.", "From 3.70 eV to 4.49 eV, ε₁ is negative for one polarisation and positive for another, and that is the widest of several such stretches. But to count as hyperbolic it has to be larger in size than ε₂ in both, and no such range is 0.05 eV wide. Within that stretch it comes nearest at 3.92 eV, where ε is 1.6 + 7.0i across c and −1.8 + 8.9i along c."]}, "run_times": {"this_property": ["r²SCAN single point with independent-particle optics (10 atoms, 300 k-points, 75-point k-mesh for the optics, 164 bands, k·p interpolation between the k-points): 84 s on 4 vCPUs (AMD EPYC)."]}}